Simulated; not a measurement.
{"material": "amorphous As₆Se₉₄", "family": "selector and phase-change alloys", "design": {"base": "Se", "second": "As", "second_percent": 6, "third": null, "third_percent": 0, "fourth": null, "fourth_percent": 0}, "nominal_atomic_percent": {"As": 6.0, "Se": 94.0}, "method": "One cell of this glass, which learned potentials quenched from the melt and DFT then relaxed. One cell's values scatter about the glass's. The melts were cooled under a load, which was chosen to bring six trial glasses near their measured densities. So fast a quench leaves more disorder than a real glass has, and the composition may really crystallise or unmix. VASP then calculated the cells in r²SCAN+rVV10 at one k-point, without spin. A cell counts as relaxed if no force is over 0.15 eV/Å. A learned potential proposes how the ions follow a strain or a field, and directions in which it slides are pinned. That can leave one cell's modulus a fifth too high. The moduli are Voigt's averages, an upper bound. Neighbours are counted within 0.4 Å of the sum of their covalent radii but not across four-membered rings, and their means are over the atoms. The mean bond length averages each kind of bond's median. The formation energy is from the elements' crystals and molecules, whose runs had their own cutoff and k-meshes, with no correction. The electrons' responses are plain r²SCAN's. The spectrum is of independent electrons on a finer mesh, with the empty bands raised by HSE06's shift. Tauc's line is fitted where α is 100,000 to 400,000 per cm. The index is at 1550 nm, from that spectrum alone. The index leaves out the defects' absorption, below the Tauc gap or under 0.25 eV in r²SCAN. A nearly gapless cell's index can be a fifth from the others'.", "check_against_measurements": {"summary": "Against measurements on chalcogenide films and glasses, this method's mean error, and its root-mean-square error in a change, were: density 3% low and 4% (32 cases, and 1 with no value); Young's modulus 14% low and 20% (32 cases); index 7% high and 11% (18 cases); dielectric constant κ 4% high and 24% (8 cases, and 2 with no value); Tauc gap 22% low and 29% (27 cases). Over amorphous materials of all sorts, they were 1% high and 2% for 50 bond lengths, and 1% high and 13% for 53 coordination numbers. Between like materials the Tauc gap did no better than predicting no change. There were too few cases to judge dielectric constant κ. No formation energy or thermal conductivity was compared.", "properties": {"density": {"bar": "met", "least_change_taken_as_resolved": "10%"}, "Young's modulus": {"bar": "missed, with an error in a change of 20%, against a bar of 13% and 44% for predicting no change", "least_change_taken_as_resolved": "22%"}, "refractive index": {"bar": "missed, with an error in a change of 11%, against a bar of 3.5% and 22% for predicting no change", "least_change_taken_as_resolved": "13%"}, "mean bond length": {"bar": "missed, with an error in a change of 2.7% among films, against a bar of 2% and 22% for predicting no change", "least_change_taken_as_resolved": "4%"}, "mean coordination number": {"bar": "missed, with an error in a change of 13% (15% among films), against a bar of 10% and 69% for predicting no change", "least_change_taken_as_resolved": "17%"}}, "failed": {"Tauc gap, between like materials": "an error in a change of 29%, against a bar of 9% and 24% for predicting no change"}}, "atoms_in_the_cell": {"As": 6, "Se": 94}, "density_g_per_cm3": 4.283, "youngs_modulus_gpa": 13.404, "mean_coordination": 2.06, "mean_bond_length_angstrom": 2.368, "formation_energy_ev_per_atom": 0.077, "static_dielectric_constant": 8.615, "refractive_index": 2.726, "tauc_gap_ev": 1.439, "bulk_modulus_gpa": 11.873, "shear_modulus_gpa": 5.109, "electronic_dielectric_constant": 7.299, "hse06_gap_between_levels_at_gamma_ev": 1.697, "failures": [], "structure_from_the_learned_potential": {"cubic_cell_side_angstrom": 14.578, "positions_angstrom": {"As": [[3.273, 11.202, 1.513], [3.565, 4.094, 1.61], [1.118, 14.564, 9.179], [10.402, 7.205, 5.448], [8.319, 0.434, 8.884], [11.555, 2.623, 1.229]], "Se": [[1.237, 2.28, 6.407], [1.402, 12.653, 10.63], [14.431, 0.493, 1.192], [7.413, 8.282, 3.789], [6.1, 6.728, 10.468], [7.4, 2.84, 0.166], [14.18, 3.952, 6.835], [12.041, 1.396, 12.049], [13.264, 8.425, 7.804], [3.931, 7.389, 11.084], [3.495, 14.171, 8.812], [10.598, 4.636, 0.253], [3.837, 14.021, 6.476], [9.235, 5.34, 9.088], [10.368, 12.465, 10.04], [7.191, 1.622, 10.624], [3.838, 11.801, 5.823], [13.919, 12.374, 11.838], [4.706, 3.135, 12.777], [6.288, 8.676, 7.283], [9.646, 12.594, 14.476], [11.045, 2.164, 10.098], [13.107, 13.178, 1.728], [3.78, 4.97, 13.949], [0.699, 8.931, 11.178], [8.29, 0.993, 1.604], [11.184, 1.051, 6.531], [8.393, 4.66, 1.115], [3.072, 2.384, 11.279], [11.589, 13.821, 14.488], [3.877, 6.556, 5.189], [13.544, 7.341, 10.625], [1.678, 11.392, 4.822], [2.81, 14.119, 13.282], [11.184, 11.453, 8.11], [14.533, 3.523, 14.091], [8.998, 10.932, 11.209], [11.403, 10.533, 1.781], [10.198, 10.822, 3.836], [13.311, 10.537, 8.709], [10.427, 7.352, 11.906], [9.831, 2.132, 2.851], [7.149, 5.886, 12.38], [4.757, 2.372, 4.664], [8.418, 7.714, 13.099], [13.957, 3.919, 9.175], [3.201, 4.029, 9.581], [3.369, 1.053, 0.389], [0.635, 5.691, 9.98], [4.757, 12.691, 13.23], [7.761, 2.045, 7.12], [0.207, 0.356, 5.586], [6.49, 3.776, 8.01], [0.11, 13.32, 7.389], [6.473, 3.693, 3.855], [4.977, 0.277, 3.492], [10.029, 4.836, 5.482], [6.767, 10.331, 0.734], [13.563, 8.961, 5.439], [0.103, 2.033, 2.943], [3.358, 6.816, 7.441], [9.57, 7.479, 3.199], [6.667, 13.247, 8.733], [8.048, 14.56, 12.137], [0.534, 5.759, 13.624], [13.007, 7.236, 1.717], [13.492, 9.496, 2.115], [7.57, 12.137, 6.859], [1.844, 5.446, 4.45], [4.207, 3.147, 7.652], [2.347, 9.801, 3.262], [2.291, 8.896, 7.94], [14.3, 2.165, 12.164], [8.2, 10.024, 7.653], [12.731, 6.868, 4.888], [14.549, 10.356, 12.874], [7.044, 7.045, 5.759], [5.379, 5.38, 2.584], [1.88, 5.766, 2.155], [10.167, 10.624, 13.203], [5.53, 11.355, 2.448], [11.88, 14.116, 4.895], [3.903, 10.308, 8.839], [6.424, 14.261, 13.772], [9.723, 7.569, 9.685], [5.522, 8.355, 0.657], [10.948, 4.65, 7.632], [9.91, 13.112, 3.94], [2.886, 0.058, 2.509], [3.969, 9.72, 11.175], [12.143, 0.533, 8.694], [3.478, 9.33, 14.568], [13.176, 7.028, 13.922], [12.89, 3.652, 2.928]]}}, "structure_relaxed_by_dft": {"cubic_cell_side_angstrom": 14.506, "positions_angstrom": {"As": [[3.194, 11.107, 1.331], [3.43, 4.226, 1.591], [1.117, 14.481, 9.169], [10.369, 7.153, 5.358], [8.176, 0.411, 9.034], [11.274, 2.392, 1.768]], "Se": [[1.174, 2.381, 6.414], [1.457, 12.592, 10.64], [0.008, 0.482, 1.081], [7.359, 8.219, 3.691], [6.077, 6.779, 10.363], [7.194, 2.874, 0.345], [13.935, 3.926, 6.87], [12.008, 1.058, 11.801], [13.284, 8.256, 7.804], [3.906, 7.375, 11.019], [3.53, 14.152, 8.895], [10.552, 4.316, 0.387], [3.923, 14.101, 6.567], [9.144, 5.128, 9.097], [10.456, 12.453, 9.809], [7.232, 1.664, 10.855], [3.938, 11.889, 5.847], [13.914, 12.251, 11.87], [4.699, 3.366, 12.655], [6.176, 8.722, 7.168], [9.794, 12.3, 14.483], [10.984, 2.011, 9.937], [13.275, 13.019, 1.645], [3.669, 5.121, 13.851], [0.733, 8.823, 11.18], [8.359, 1.091, 1.562], [11.041, 1.115, 6.312], [8.387, 4.687, 1.175], [3.014, 2.51, 11.269], [11.541, 13.788, 0.118], [3.709, 6.626, 5.218], [13.397, 7.324, 10.621], [1.791, 11.498, 4.789], [2.824, 14.284, 13.152], [11.194, 11.334, 7.914], [14.163, 3.361, 13.993], [9.138, 10.949, 11.079], [11.663, 10.426, 1.781], [10.358, 10.668, 3.785], [13.31, 10.431, 8.563], [10.38, 7.276, 11.688], [9.386, 2.25, 3.284], [7.123, 5.88, 12.265], [4.667, 2.449, 4.688], [8.423, 7.687, 12.98], [13.804, 3.893, 9.228], [3.093, 4.173, 9.583], [3.559, 1.124, 0.359], [0.583, 5.694, 9.93], [4.701, 12.718, 12.752], [7.578, 2.007, 7.255], [0.271, 0.402, 5.599], [6.373, 3.814, 8.088], [0.267, 13.187, 7.347], [6.318, 3.856, 3.898], [5.066, 0.407, 3.522], [9.84, 4.794, 5.456], [6.67, 10.244, 0.389], [13.615, 8.713, 5.382], [0.186, 1.911, 2.944], [3.125, 6.979, 7.447], [9.549, 7.423, 3.108], [6.563, 13.088, 8.976], [8.159, 0.06, 12.322], [0.34, 5.557, 13.532], [12.678, 6.991, 1.607], [13.556, 9.072, 2.188], [7.428, 12.172, 6.985], [1.77, 5.414, 4.425], [4.07, 3.243, 7.684], [2.498, 9.86, 3.303], [2.235, 9.141, 7.91], [14.182, 2.007, 12.035], [8.12, 10.03, 7.642], [12.671, 6.679, 4.829], [0.102, 10.266, 12.903], [6.956, 7.057, 5.706], [5.209, 5.524, 2.591], [1.667, 5.814, 2.144], [10.43, 10.533, 12.975], [5.523, 11.381, 2.075], [11.859, 14.125, 4.71], [3.991, 10.367, 8.829], [6.437, 13.821, 13.791], [9.573, 7.415, 9.493], [5.475, 8.248, 0.57], [10.81, 4.477, 7.569], [9.953, 12.953, 3.856], [3.033, 0.043, 2.462], [3.93, 9.717, 11.162], [12.183, 0.599, 8.383], [3.403, 9.176, 14.401], [12.966, 6.943, 13.698], [13.043, 3.634, 2.839]]}}, "run_times": ["melt and quench on a learned NEP in LAMMPS, and an anneal on PET-MAD-S 1.6, 6 runs (100 atoms): 1,048 to 1,594 s each on 4 vCPUs (AMD EPYC).", "r²SCAN+rVV10 relaxation in VASP, 6 runs (100 atoms): 586 to 2,111 s each on 16 vCPUs (AMD EPYC, Intel Xeon).", "r²SCAN response to a field in VASP, 4 runs (100 atoms): 2,051 to 4,631 s each on 16 vCPUs (AMD EPYC).", "r²SCAN+rVV10 force constants in VASP, 4 runs (100 atoms): 501 to 1,090 s each on 16 vCPUs (AMD EPYC, Intel Xeon).", "r²SCAN+rVV10 elastic constants in VASP, 6 runs (100 atoms): 676 to 1,736 s each on 16 vCPUs (AMD EPYC, Intel Xeon).", "HSE06 levels in VASP, 4 runs (100 atoms): 223 to 815 s each on 16 vCPUs (AMD EPYC).", "r²SCAN optical spectrum in VASP, 4 runs (100 atoms): 659 to 745 s each on 16 vCPUs (AMD EPYC)."]}